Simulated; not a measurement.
{"formula": "La3MgAlS7", "space_group": "P6_3", "property": "Pockels effect", "method": {"name": "r²SCAN perturbation theory for χ⁽²⁾, the Raman tensors, the Born charges and the vibrations at Γ, in a clamped cell at 0 K and at low optical frequency", "program": "The DFT code, with our own scripts for combining those by Veithen, Gonze and Ghosez's formula", "known_error": "In our tests on ten bulk crystals with gaps over 1.5 eV in r²SCAN, a main entry was typically 16% from the measured one and 0.6 to 1.3 times it, but three or four times off against films of AlN and GaN, and other entries were rougher."}, "notes": ["r is in Voigt's notation, with x along a and z along c. Symmetry gives the entries that aren't listed, and all change sign in the inverted crystal.", "Each largest value is over all polarisations of the light and directions of the field. The field's sense, which isn't given, is the one that makes r positive, and its parts' signs follow that.", "A field E changes the refractive index n by −n³rE/2.", "The remaining notes are on the crystal's structure and ground state.", "The gap in r²SCAN is typically 20 to 30% too narrow, by our tests."], "structure": {"cell": {"a": 10.251, "c": 6.116}, "sites": [["La", "6c", 0.1396, 0.376, 0], ["Mg", "2a", 0, 0, 0.2909], ["Al", "2b", "1/3", "2/3", 0.4201], ["S", "2b", "1/3", "2/3", 0.7834], ["S", "6c", 0.0886, 0.234, 0.5473], ["S", "6c", 0.1031, 0.5833, 0.2743]], "relaxed_in": "r²SCAN", "starting_structure": "a calculated one from the Materials Project"}, "values": {"largest_r_pm_per_V": 1.9, "largest_n3r_pm_per_V": 28.4, "largest_n3r_over_the_permittivity_along_the_field_pm_per_V": 1.42, "of_the_largest_r": {"light_polarised": "at θ = 90° from z, at any φ", "field": "along c", "electrons_part_pm_per_V": -0.02, "ions_part_pm_per_V": 1.93, "clamped_permittivity_along_the_field": 20.0, "vibrations_that_give_most": [{"frequency_cm-1": 90, "part_pm_per_V": 2.0, "kinetic_energy": "62% on S, 20% on La and 18% on Mg"}]}, "r_pm_per_V": {"r13": -1.9, "r33": 1.26, "r51": -0.2, "r41": -0.08}, "electrons_parts_pm_per_V": {"r13": 0.02, "r33": 0.18, "r51": 0.02, "r41": 0.0}, "ions_parts_pm_per_V": {"r13": -1.93, "r33": 1.08, "r51": -0.23, "r41": -0.08}, "refractive_indices_for_light_polarised": {"across c": 2.461, "along c": 2.425}}, "ground_state": {"method": "r²SCAN", "program": "dft", "energy_above_hull_meV_per_atom": 0, "magnetic_order": "none"}, "notes_on_the_results": {"notes": ["The electrons' response keeps r²SCAN's own gap, which is about 2.9 eV on its k-mesh, though a mesh can miss the band edges. The cell is clamped, as above its acoustic resonances, so the part that a piezoelectric strain adds is left out.", "The product n³r is largest for about the same light and field as r.", "The ratio of n³r to the clamped permittivity along the field is largest for about the same light and field as r."]}, "run_times": {"this_property": ["r²SCAN DFPT Raman tensors and χ⁽²⁾ with their ground state (24 atoms, 12 k-points, further k-points of its own for the field's response): 6.3 min on 16 vCPUs (AMD EPYC).", "r²SCAN DFPT Γ-point phonons, permittivity and Born charges with their ground state (24 atoms, 36 k-points, further k-points of its own for the field's response): 2.2 min on 16 vCPUs (AMD EPYC).", "Together these used 2.3 vCPU-hours."]}}